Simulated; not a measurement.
{"formula": "Mg2NF", "space_group": "I4_1/amd", "property": "point defect", "of": {"defect": "N on F's site"}, "method": {"name": "r²SCAN supercell at one k-point, searched from several starting structures in PBEsol, relaxed in VASP, given its energies by single points in our DFT code, corrected for its size, and set against HSE06's band edges", "program": "VASP 6.6.1 for the supercells' structures, with our DFT code for their energies, our DFT code for the band edges and the permittivity, and pydefect 0.10.1 for the correction", "known_error": "This sort of defect wasn't checked systematically, but donors' levels deeper than 0.1 eV were 0.4 eV from measured ones on average, and anion vacancies' 0.6 eV; formation energies were 0.5 eV off for Schottky and Frenkel pairs, nearly all in halides, and a like calculation of neutral oxygen vacancies was 0.8 eV off. All those tests but the oxygen vacancies' had VASP's energies for the supercells, and not our DFT code's. The cells weren't relaxed again in our DFT code, which would usually change the energies only slightly. A capture's relaxation and emission peak are more sensitive to that."}, "notes": ["Charges from +4 to −2 were calculated, in a supercell of 72 atoms whose images lie 10.1 Å apart. There, at one mean-value k-point, away from Γ, VASP relaxed 27 defect structures with PBEsol, and then, with r²SCAN, the best at each charge that the defect held. A relaxation stops, often at its first step in the second functional, once it is predicted to gain under 4 meV more in the first or 8 meV in the second, and that gain is counted. One that runs out of steps may have up to 50 meV left. The size correction (after Kumagai and Oba) uses a static permittivity of 9.0 to 12.5 by axis.", "Each charge's spin was chosen at a k-point that splits degenerate levels, and in PBEsol unless another came close there, so a higher one may be the true one. Only the nearest neighbours are listed, so longer bonds may be left out. HSE06 often makes so wide a gap too narrow, by a few tenths of an eV or, in the widest, by over 2 eV, so levels may lie further from one edge or both than is given, and one just inside the true gap may be missed. The edges' error also passes into the formation energies of charged states, and of those with a shallow or localised carrier.", "The remaining notes are on the crystal's structure and ground state.", "The gap in r²SCAN is typically 20 to 30% too narrow, by our tests."], "caution": "Some of these results are doubtful; see the notes after them.", "structure": {"origin_choice": 2, "cell": {"a": 4.173, "c": 10.054}, "sites": [["Mg", "8e", 0, 0.25, 0.0874], ["N", "4a", 0, 0.75, 0.125], ["F", "4b", 0, 0.25, 0.375]], "relaxed_in": "r²SCAN", "starting_structure": "a calculated one from the Materials Project"}, "values": {"host_band_gap_eV": 3.6, "stable_charges": null, "transition_levels": [{"charges": "+1/0", "above_valence_band_eV": null, "below_conduction_band_eV": null}, {"charges": "0/-1", "above_valence_band_eV": 1.22, "below_conduction_band_eV": 2.38}, {"charges": "-1/-2", "above_valence_band_eV": 2.1, "below_conduction_band_eV": 1.5}], "formation_energy_with_fermi_level_at_valence_band_top_eV": {"+1": null, "0": null, "-1": 4.5, "-2": 6.6}, "formation_energy_with_fermi_level_in_mid_gap_eV": 2.7, "growth_for_these_energies": {"favours_the_defect": "most", "chemical_potentials_from_elements_at_0_K_eV": {"N": -1.03, "F": -5.37}, "in_equilibrium_with": ["N₂ gas at 1000 K and 1 bar", "solid Mg₃N₂ from the Materials Project", "solid Mg₃NF₃ from the Materials Project"]}, "opposite_growth": {"chemical_potentials_from_elements_at_0_K_eV": {"N": -2.31, "F": -5.8}, "in_equilibrium_with": ["elemental Mg", "solid Mg₃N₂ from the Materials Project", "solid Mg₃NF₃ from the Materials Project"], "adds_to_formation_energy_eV": 0.85}, "unpaired_electrons": {"+1": 3, "0": null, "-1": 1, "-2": 0}, "capture_of_a_carrier": {"charge_before": -2, "captures": "hole", "zero_phonon_line_eV": 2.1, "relaxation_energy_eV": 0.86, "mean_phonon_energy_meV": 45, "huang_rhys_factor": 19.3, "classical_barrier_to_nonradiative_capture_eV": 0.44, "emission_peak_if_radiative_eV": 1.24, "emission_width_at_300_K_eV": 0.55}}, "ground_state": {"method": "r²SCAN", "program": "our DFT code", "energy_above_hull_meV_per_atom": 4, "magnetic_order": "none"}, "notes_on_the_results": {"notes": ["Aligned by the mean electrostatic potential, HSE06's valence-band top lies 0.63 eV below r²SCAN's, and its conduction-band bottom 0.07 eV above r²SCAN's, whose gap is 2.90 eV with the supercell's settings. Unless it is said below, a deep level stays put while those edges move, so its depth changes by that edge's shift.", "The formation energies and levels are from single points in our DFT code with r²SCAN, at the same k-point, on the structures that VASP relaxed: the perfect cell's and the defect's at charges of +4, +2, +1, 0, −1 and −2. The elements' energies are our DFT code's too, as the chemical potentials are. The structures, the spins, the orbitals that decide which states count and the relaxation that follows a capture are VASP's. So are r²SCAN's own gap and band edges above, and the energy by which the perfect crystal traps a carrier, which therefore compares only roughly with the energies here.", "At a charge of −2, it has 5 Mg at 2.02 to 2.26 Å, where F had 4 Mg at 2.12 Å. At a charge of −1, with one unpaired electron and 59% of the atoms' spin on one N, it has 5 Mg at 2.07 to 2.21 Å, where F had 4 Mg at 2.12 Å, and lies 0.3 Å off the site. At a charge of 0, with two unpaired electrons and 51% of the atoms' spin on one N, it has 5 Mg at 2.11 to 2.37 Å, where F had 4 Mg at 2.12 Å, and lies 0.3 Å off the site. At a charge of +1, with three unpaired electrons and 44% of the atoms' spin on one N, it has 5 Mg at 2.13 to 2.45 Å, where F had 4 Mg at 2.12 Å, and lies 0.3 Å off the site.", "These energies put the crystal 4 meV per atom above its competing phases of other formulas, which is within the functional's error, so it is taken as level with them, which narrows the chemical potentials' range or fixes them.", "At a charge of −2 the defect can capture a hole from the valence-band top, which frees 2.10 eV. The atoms then move, by 3.3 amu^½ Å in mass-weighted distance, and give 0.86 eV to phonons, so the emission peaks at 1.24 eV. Of that relaxation, 0.43 eV is the correction for the cell's size, mostly for the ions' polarisation beyond it. The motion and its forces are only those within the cell. By the forces that set off that motion, the phonons' mean energy is 45 meV, and so the Huang–Rhys factor is 19. That makes the band 0.46 eV wide at half its height in the cold, and 0.55 eV at 300 K. The two states' parabolas cross 0.44 eV up, which is the classical barrier to capture without light. Any error in HSE06's gap passes into these energies. Stiff modes rule the phonons' mean energy, so the Huang–Rhys factor is a lower bound. The hole is taken from its band's edge, though by this method it first traps itself in this crystal, by 0.33 eV, which would lower the zero-phonon line by as much. In our tests in GaN, this method's emission peaks were 0.15 to 0.9 eV too low.", "This method gives each carrier all of its band edge's move from r²SCAN to HSE06, or none of it, though a carrier may really take a part. Carriers that several atoms near the defect share are given none, which may leave the calculated state too low at a charge of +2, +1 and 0. Carriers in a wide orbital are given all of it, which raises the calculated state by 3.8 eV at a charge of +4, and may be too much. So the energy at a charge of +4, +2 or +1 turns on that, and isn't settled. That leaves the list of stable charges and the level (+1/0) unsettled.", "These numbers aren't settled, and are only for information. Counted from the valence-band top, the runs put the level (+1/0) at 0.65 eV.", "F₂ and N₂ are taken as no richer than at 1000 K and 1 bar, and all else is at 0 K. With the Fermi level near enough to the conduction-band bottom its energy is below zero, so it would form until it had pushed the Fermi level back.", "At one or more charges, the potentials at the distant atoms, on which the correction for the supercell's size is aligned, disagree among themselves. So that correction is unusually uncertain there, and the values that it's likeliest to spoil aren't given.", "With two or more holes, this defect may have a lower structure than the search found, since the atoms around it can then bond or move in more ways than were tried. So the values that this is likeliest to change aren't given, and the others are for the structures that were found."]}, "run_times": {"this_property": ["Our DFT code, r²SCAN single point, 8 runs: from 5 s (8 atoms, 128 k-points) to 2.2 min (72 atoms, 1 k-point, spin-polarised, charged cell) on 4 vCPUs, summing to 6.4 min.", "Our DFT code, HSE06 single point with band energies (8 atoms, 147 k-points, bands at 2 k-points): 20 s on 16 vCPUs (AMD EPYC).", "Our DFT code, r²SCAN single point with band energies (8 atoms, 243 k-points, bands at 4 k-points): 4 s on 4 vCPUs (AMD EPYC).", "Our DFT code, r²SCAN DFPT Γ-point phonons, permittivity and Born charges with their ground state (8 atoms, 200 k-points, further k-points of its own for the field's response): 12 s on 16 vCPUs (AMD EPYC).", "pydefect, finite-size charge corrections, 28 runs: 2 to 4 s each on 4 vCPUs, summing to 66 s.", "Its runs, timed or not, include those on the perfect crystal, and any on an element, but not those behind its hull of competing phases."]}}